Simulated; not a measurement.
{"title": "NH₂N(CH₃)₂(g) → NH₂* + N(CH₃)₂*, at an adatom and the nearest rest atom (bare Al and bare N) on AlN(000-1)-2×2 with Al adatoms", "sort": "dissociative adsorption", "process": "epitaxy on AlN from the vapour, or its doping, pretreatment or contamination", "equation": "NH₂N(CH₃)₂(g) → NH₂* + N(CH₃)₂*", "surface": "AlN(000-1)-2×2 with Al adatoms: the face that ends in N, with one adatom over a hollow and one rest atom in each 2×2 unit. It is clean. The site is an adatom and the nearest rest atom (Al and N), which are bare. In the equation, * marks a group on the surface.", "molecules": ["1,1-dimethylhydrazine"], "series": [{"series": "dissociative adsorption, as the reaction changes (crystal: AlN; face: (000-1)-2×2 with metal adatoms; cover of the other sites: none; at an adatom and the nearest rest atom (bare Al and bare N))", "what_changes": "the reaction", "here": "NH₂N(CH₃)₂(g) → NH₂* + N(CH₃)₂*"}, {"series": "dissociative adsorption, as the crystal changes (reaction: NH₂N(CH₃)₂(g) → NH₂* + N(CH₃)₂*; face: (000-1)-2×2 with metal adatoms; cover of the other sites: none; site: an adatom and the nearest rest atom)", "what_changes": "the crystal", "here": "AlN, at an adatom and the nearest rest atom (bare Al and bare N)"}, {"series": "dissociative adsorption, as the face changes (reaction: NH₂N(CH₃)₂(g) → NH₂* + N(CH₃)₂*; crystal: AlN; cover of the other sites: none)", "what_changes": "the face", "here": "(000-1)-2×2 with metal adatoms, at an adatom and the nearest rest atom (bare Al and bare N)"}], "method": {"slab": "The slab has 8 atomic layers, and was built at the bulk's r²SCAN+rVV10 lattice constants. Its lowest two layers are held, as is the underside's ending of H on three dangling bonds in four and NH₃ on the fourth. The top's reconstruction and cover were chosen, and weren't tested against others. For this record DFT relaxed all but the 45 held atoms of the slab's 120 (Al₅₁N₅₁H₁₈), in a periodic cell of 10.75 by 10.75 Å at 120° (1.00 nm²) that is 27.5 Å high.", "dft": "Plane-wave PAW DFT in our DFT code, with a cutoff of 510 eV (around which the plane waves fade out), a 2×2 mesh of k-points shifted from Γ by 0.5 and 0.5 of a step, Gaussian smearing of 0.02 eV and a dipole correction. Each gas is one molecule in a box, at the same cutoff. Structures were converged on r²SCAN+rVV10's own forces, to 0.03 eV/Å unless a doubt says otherwise, by our optimiser, in which a learned potential only chooses the next point. Each energy is then a single point with a search for lower electronic states, magnetic ones included. The values in HSE06-D3(BJ), rev-vdW-DF2 and RPBE are such single points on r²SCAN+rVV10's structures, and not those methods' own minima or saddles. RPBE has no dispersion term, so can put a state that dispersion binds, as it does a large adsorbed molecule, far too high.", "search": "Paths were searched with the potential PET-MAD (PET-MAD-S 1.6, learned from r²SCAN without spin), with D3(BJ) added. From 2 choices of reacting atoms it relaxed 96 poses with the bonds half made, tried to climb from 5 of them to saddles, and drove the bonds from 10 other starts, and found 7 paths, repeats included. The choices were of these sorts: NH₂ goes to the Al adatom and N(CH₃)₂ to the N rest atom; NH₂ goes to the N rest atom and N(CH₃)₂ to the Al adatom. 2 of the lowest paths were then tried in DFT. The record gives one that runs downhill from the gas if there is one, and otherwise the lowest, preferring those without side reactions. Each saddle has a negative curvature in DFT, and was followed down on both sides. A lower path, or another reaction altogether, may exist. Any barrier between the gas and the path's start wasn't searched for in DFT.", "zero_point_terms": "They are harmonic, from the vibrations of 20 atoms at and around the reacting bonds, with all the others held. Each is for r²SCAN+rVV10's own states, and needn't suit a method whose value is between others.", "warnings": "The optimiser's points go through the program's interface for dynamics, which can warn of a trajectory's energy whenever the search jumps to an unrelated structure. A real change of electronic state at a given structure shows against its single point, and is then listed as a doubt."}, "known_errors": ["This sort of step missed our check against measurements. Against 3 measured activation energies of hydrides' and HCl's sticking on Si(001) and Ge(001), with zero-point terms added and the lowest of our mechanisms for each, r²SCAN+rVV10 was off by 0.33 eV on average (98% of their mean size), and too low in each. On the same structures the error was 0.26 eV (77%) in HSE06-D3(BJ), 0.21 eV (62%) in rev-vdW-DF2, 0.19 eV (57%) in RPBE. An apparent activation energy of sticking is only a rough measure of the saddle's energy from the gas.", "In 94 random steps of this kind, a second search with two to four times the tries found a path more than 0.1 eV lower, or one with no barrier, in 6, where barriers averaged 1.0 eV. Six slower ones hadn't ended, and neither search can find a mechanism that wasn't among its routes.", "On our structures, mostly of non-metals, VASP's single points repeated 133 of r²SCAN+rVV10's barriers to 0.008 eV on average (1% of their mean size), and 159 reaction energies to 0.012 eV (1%). A finer k-mesh moved such values by under 0.01 eV on average (under 1%), and by 0.17 eV at most.", "Energies are electronic ones, extrapolated to no smearing, with no zero-point, thermal or entropy terms and no spin–orbit coupling. They hold for this slab and coverage, and the slab's size wasn't varied for this case."], "doubts": ["Some of these results are doubtful; see the notes after them."], "reacting_bonds": {"site_and_mechanism": "NH₂ goes to the N rest atom and N(CH₃)₂ to the Al adatom", "bonds_to_form": ["N121–N4", "N122–Al119"], "bonds_to_break": ["N121–N122"]}, "outcome": "One saddle was found on the path.", "values": [{"quantity": "barrier", "definition": "The energy of the saddle less that of the adsorbed complex. The path itself starts 0.19 eV above the latter, and no barrier between those two was calculated.", "eV": {"r²SCAN+rVV10": 1.49, "HSE06-D3(BJ)": 1.84, "rev-vdW-DF2": 1.28, "RPBE": 1.34}, "agreement": "The slab's 3 methods with dispersion span 0.56 eV, or 38% of r²SCAN+rVV10's value.", "zero_point_term_to_add_eV": {"r²SCAN+rVV10": -0.13}}, {"quantity": "saddle's energy from the gas", "definition": "The energy of the saddle less that of the reactants apart. It's negative where the saddle lies below the gas's level.", "eV": {"r²SCAN+rVV10": -1.01, "HSE06-D3(BJ)": -0.71, "rev-vdW-DF2": -0.97, "RPBE": -0.22}, "agreement": "The slab's 3 methods with dispersion agree on the sign, and span 0.30 eV, or 30% of r²SCAN+rVV10's value. RPBE, without dispersion, has the same sign as r²SCAN+rVV10.", "zero_point_term_to_add_eV": {"r²SCAN+rVV10": -0.04}}, {"quantity": "reverse barrier", "definition": "The energy of the saddle less that of the path's end.", "eV": {"r²SCAN+rVV10": 1.56, "HSE06-D3(BJ)": 2.03, "rev-vdW-DF2": 1.43, "RPBE": 1.62}, "agreement": "The slab's 3 methods with dispersion span 0.60 eV, or 38% of r²SCAN+rVV10's value.", "zero_point_term_to_add_eV": {"r²SCAN+rVV10": -0.01}}, {"quantity": "adsorption energy", "definition": "The energy of the adsorbed complex less that of the reactants apart. It's negative where the gas binds, before it reacts. Only places near the reacting sites were searched.", "eV": {"r²SCAN+rVV10": -2.5, "HSE06-D3(BJ)": -2.55, "rev-vdW-DF2": -2.25, "RPBE": -1.56}, "agreement": "The slab's 3 methods with dispersion agree on the sign, and span 0.30 eV, or 12% of r²SCAN+rVV10's value. RPBE, without dispersion, has the same sign as r²SCAN+rVV10.", "zero_point_term_to_add_eV": {"r²SCAN+rVV10": 0.09}}, {"quantity": "reaction energy", "definition": "The energy of the path's end less that of the reactants apart. It's negative where the step releases energy. The product is the minimum in which this path ends, and may not be the lowest.", "eV": {"r²SCAN+rVV10": -2.57, "HSE06-D3(BJ)": -2.74, "rev-vdW-DF2": -2.41, "RPBE": -1.84}, "agreement": "The slab's 3 methods with dispersion agree on the sign, and span 0.33 eV, or 13% of r²SCAN+rVV10's value. RPBE, without dispersion, has the same sign as r²SCAN+rVV10.", "zero_point_term_to_add_eV": {"r²SCAN+rVV10": -0.02}}, {"quantity": "reaction energy to the lowest product found", "definition": "The same equation's energy, to the lowest product of a separate search over sites and conformers, which a learned potential proposed and DFT relaxed. No path to that product was calculated. This case's series take this value. Its route or site, before it relaxed: NH₂ goes to the N rest atom and N(CH₃)₂ to the Al adatom. In it N4 is bonded to N121, Al16, Al13 and Al18; Al119 is bonded to N122, N10, N5 and N8; N121 is bonded to H131, H132 and N4; N122 is bonded to C127, C123 and Al119.", "eV": {"r²SCAN+rVV10": -2.89, "HSE06-D3(BJ)": -3.05, "rev-vdW-DF2": -2.7, "RPBE": -2.11}, "agreement": "The slab's 3 methods with dispersion agree on the sign, and span 0.35 eV, or 12% of r²SCAN+rVV10's value. RPBE, without dispersion, has the same sign as r²SCAN+rVV10."}], "rate_constants": {"about": "log₁₀ of rates in s⁻¹ over one saddle at one site, by harmonic transition-state theory. Each takes its method's energies, and r²SCAN+rVV10's quantum vibrations of the atoms that the zero-point terms cover, with those under 50 cm⁻¹ raised to that. The spread is that of the methods with dispersion. It isn't the whole error, since tunnelling, other paths, anharmonic motion and the other atoms' entropy are left out. None is given where a barrier is too low for the theory, or from a molecule that the method binds by under 3kT. They haven't been checked against measurements, and aren't rates of growth or etching.", "tables": [{"of": "From the gas over the saddle. It's for a free site and an ideal gas at 1 Torr, and holds while adsorbed molecules mostly desorb again. None is given where they would mostly fill the site.", "rates": [{"celsius": 1100, "log10_per_second": {"r²SCAN+rVV10": null, "HSE06-D3(BJ)": 3.9, "rev-vdW-DF2": null, "RPBE": 2.1}}, {"celsius": 1350, "log10_per_second": {"r²SCAN+rVV10": null, "HSE06-D3(BJ)": 3.6, "rev-vdW-DF2": 4.5, "RPBE": 2.1}}, {"celsius": 1600, "log10_per_second": {"r²SCAN+rVV10": 4.3, "HSE06-D3(BJ)": 3.5, "rev-vdW-DF2": 4.2, "RPBE": 2.1}, "spread_in_decades": 0.8}]}, {"of": "From the adsorbed complex over the saddle. The molecule can desorb instead, so this doesn't rank gases by how readily they react.", "rates": [{"celsius": 1100, "log10_per_second": {"r²SCAN+rVV10": 8.1, "HSE06-D3(BJ)": 6.8, "rev-vdW-DF2": 8.8, "RPBE": 8.6}, "spread_in_decades": 2.0}, {"celsius": 1350, "log10_per_second": {"r²SCAN+rVV10": 8.9, "HSE06-D3(BJ)": 7.8, "rev-vdW-DF2": 9.5, "RPBE": 9.3}, "spread_in_decades": 1.7}, {"celsius": 1600, "log10_per_second": {"r²SCAN+rVV10": 9.5, "HSE06-D3(BJ)": 8.5, "rev-vdW-DF2": 10.0, "RPBE": 9.9}, "spread_in_decades": 1.5}]}, {"of": "Backwards from the path's end over the saddle.", "rates": [{"celsius": 1100, "log10_per_second": {"r²SCAN+rVV10": 5.7, "HSE06-D3(BJ)": 4.0, "rev-vdW-DF2": 6.2, "RPBE": 5.5}, "spread_in_decades": 2.2}, {"celsius": 1350, "log10_per_second": {"r²SCAN+rVV10": 6.6, "HSE06-D3(BJ)": 5.2, "rev-vdW-DF2": 7.0, "RPBE": 6.4}, "spread_in_decades": 1.8}, {"celsius": 1600, "log10_per_second": {"r²SCAN+rVV10": 7.2, "HSE06-D3(BJ)": 6.0, "rev-vdW-DF2": 7.6, "RPBE": 7.1}, "spread_in_decades": 1.6}]}]}, "states": {"about": "All of these are r²SCAN+rVV10's, unless a key names another method. An atom's number is its place in the cell, and a bonded neighbour is any atom within about 1.3 times the sum of the covalent radii, which at a saddle can be a mere contact. Energies count from the surface before the step, with any arriving gas far away. An imaginary wavenumber is from DFT's curvature along a direction that the optimiser's model gave, so its size is a lower limit. A slab's gap and edges are those of the whole thin slab at its k-points, surface states and underside included, so they aren't the material's own. Those points omit Γ, so they can overstate even the slab's gap, and serve only to compare states. Where a molecule has no bound empty level, its LUMO is a state of its box. The dipole is the whole cell's, and is positive where its positive end is on top.", "in_order": [{"state": "the surface before the step", "is": "a minimum", "bonded_neighbours_Å": {"N4": "Al16 1.78, Al18 1.78, Al13 1.78", "Al119": "N10 1.86, N5 1.86, N8 1.86"}, "bader_charges_e": {"N4": -2.45, "Al119": 2.3}, "gap_eV": {"r²SCAN+rVV10": 1.77, "HSE06-D3(BJ)": 2.37}, "band_edges_from_the_vacuum_eV": {"r²SCAN+rVV10": {"highest_filled": -4.38, "lowest_empty": -2.61}, "HSE06-D3(BJ)": {"highest_filled": -4.71, "lowest_empty": -2.34}}, "dipole_e_Å": 0.97}, {"state": "the arriving gas", "is": "a molecule of C₂H₈N₂", "lengths_Å": {"N121–N122": 1.43}, "bonded_neighbours_Å": {"N121": "H131 1.01, H132 1.03, N122 1.43", "N122": "N121 1.43, C123 1.45, C127 1.45"}, "bader_charges_e": {"N121": -0.68, "N122": -0.69}, "homo_lumo_gap_eV": {"r²SCAN+rVV10": 5.11, "HSE06-D3(BJ)": 5.56}}, {"state": "the adsorbed complex", "is": "a minimum off the path, the lowest that was found with the gas whole, which may lie at another site", "energy_eV": -2.5, "lengths_Å": {"N121–N122": 1.47, "N122–Al119": 1.95, "N121–Al119": 2.74}, "bonded_neighbours_Å": {"Al119": "N10 1.88, N8 1.89, N5 1.89, N122 1.95", "N121": "H131 1.02, H132 1.03, N122 1.47", "N122": "N121 1.47, C127 1.47, C123 1.47, Al119 1.95"}, "bader_charges_e": {"Al119": 2.48, "N121": -0.72, "N122": -0.97, "sum over the atoms from the gas": -0.02}, "gap_eV": {"r²SCAN+rVV10": 1.63, "HSE06-D3(BJ)": 2.25}, "dipole_e_Å": 1.36}, {"state": "the path's start", "is": "a minimum", "energy_eV": -2.3, "lengths_Å": {"N121–N4": 4.14, "N122–Al119": 1.97, "N121–N122": 1.45}}, {"state": "the saddle", "is": "a saddle", "energy_eV": -1.01, "lengths_Å": {"N121–N4": 2.24, "N122–Al119": 1.9, "N121–N122": 1.98}, "angles_deg": {"N122–N121–N4": 160, "N121–N122–Al119": 71}, "imaginary_wavenumber_per_cm": 318, "bonded_neighbours_Å": {"N4": "Al16 1.81, Al13 1.81, Al18 1.82", "Al119": "N122 1.90, N8 1.92, N5 1.92, N10 1.97, N121 2.27", "N121": "H132 1.02, H131 1.02, Al119 2.27, Al18 2.47", "N122": "C127 1.45, C123 1.45, Al119 1.90"}, "bader_charges_e": {"N4": -2.17, "Al119": 2.49, "N121": -0.77, "N122": -1.18, "sum over the atoms from the gas": -0.38}, "gap_eV": {"r²SCAN+rVV10": 1.53, "HSE06-D3(BJ)": 2.13}, "dipole_e_Å": 1.41, "other_bonds_since_the_reactants": "Al18–N121 formed"}, {"state": "the path's end", "is": "a minimum", "energy_eV": -2.57, "lengths_Å": {"N121–N4": 1.48, "N122–Al119": 1.78, "N121–N122": 3.61}, "bonded_neighbours_Å": {"N4": "N121 1.48, Al13 1.87, Al16 1.87, Al18 1.89", "Al119": "N122 1.78, N5 1.98, N8 1.98, N10 2.00", "N121": "H131 1.02, H132 1.02, N4 1.48", "N122": "C123 1.44, C127 1.44, Al119 1.78"}, "bader_charges_e": {"N4": -1.7, "Al119": 2.5, "N121": -0.7, "N122": -1.49, "sum over the atoms from the gas": -0.87}, "gap_eV": {"r²SCAN+rVV10": 0.91, "HSE06-D3(BJ)": 1.78}, "dipole_e_Å": 0.61}]}, "structures": {"about": "Positions in Å of the reacting groups and the atoms that hold them, with the vacuum along +z. The slab is periodic in its plane, so two bonded atoms may be printed a cell apart. The minima and saddles are r²SCAN+rVV10's.", "the path's start": "N4 4.47 1.56 16.25; N5 1.86 3.21 16.43; N8 4.35 4.66 16.43; N10 1.85 6.10 16.43; Al13 3.64 0.10 15.67; Al16 6.15 1.55 15.67; Al18 3.63 3.03 15.67; Al119 2.69 4.66 17.30; N121 2.78 3.22 19.65; N122 2.33 4.53 19.23; C123 0.87 4.72 19.41; H124 0.60 5.72 19.06; H125 0.34 4.00 18.79; H126 0.62 4.60 20.47; C127 3.10 5.55 19.98; H128 2.83 6.53 19.60; H129 2.87 5.48 21.05; H130 4.16 5.37 19.81; H131 2.22 2.95 20.45; H132 2.54 2.58 18.88", "the saddle": "N4 4.47 1.56 16.26; N5 1.83 3.20 16.36; N8 4.37 4.67 16.36; N10 1.87 6.07 16.47; Al13 3.63 0.07 15.68; Al16 6.19 1.55 15.68; Al18 3.61 3.05 15.65; Al119 2.75 4.55 17.38; N121 3.82 2.69 18.09; N122 3.01 4.10 19.21; C123 1.93 3.53 19.99; H124 1.36 4.33 20.50; H125 1.24 3.00 19.33; H126 2.31 2.85 20.76; C127 4.03 4.75 20.00; H128 3.62 5.63 20.50; H129 4.43 4.07 20.77; H130 4.84 5.08 19.35; H131 4.77 2.70 18.46; H132 3.34 1.87 18.46", "the path's end": "N4 4.47 1.57 16.27; N5 1.86 3.21 16.42; N8 4.36 4.65 16.42; N10 1.86 6.09 16.42; Al13 3.61 0.03 15.64; Al16 6.23 1.54 15.64; Al18 3.57 3.12 15.67; Al119 2.70 4.64 17.51; N121 4.33 1.81 17.72; N122 2.70 4.63 19.29; C123 1.64 4.07 20.08; H124 1.10 4.84 20.66; H125 0.90 3.57 19.44; H126 2.01 3.33 20.81; C127 3.71 5.28 20.08; H128 3.31 6.12 20.66; H129 4.18 4.59 20.81; H130 4.51 5.67 19.44; H131 5.25 1.84 18.15; H132 3.83 1.03 18.15"}, "notes_on_the_results": {"doubts": ["DFT gives the path's end an imaginary vibration, of 240i cm⁻¹, so it may be no true minimum."]}, "run_times": ["relaxations with the learned potential PET-MAD and D3(BJ) (120 atoms): 26 s on 8 vCPUs (Intel Xeon).", "search for the step's paths with the learned potential PET-MAD and D3(BJ) (132 atoms): 3,808 s on 16 vCPUs (AMD EPYC).", "r²SCAN+rVV10 relaxation in our DFT code, with the learned potential PET-MAD choosing the steps, 7 runs (120 to 132 atoms): 33 to 327 s each on 16 vCPUs (AMD EPYC, Intel Xeon).", "r²SCAN+rVV10 single point in our DFT code, with a search for lower electronic states, 10 runs (120 to 132 atoms): 56 to 216 s each on 16 vCPUs (AMD EPYC, Intel Xeon, Intel Xeon 6975P-C).", "r²SCAN+rVV10 relaxation of a molecule in our DFT code, with the learned potential PET-MAD choosing the steps (12 atoms): 45 s on 8 vCPUs (AMD EPYC).", "r²SCAN+rVV10 single point of a molecule in our DFT code, with a search for lower electronic states (12 atoms): 26 s on 8 vCPUs (AMD EPYC).", "r²SCAN+rVV10 search for saddles and their ends in our DFT code, with the learned potential PET-MAD choosing the steps (132 atoms): 600 s on 16 vCPUs (AMD EPYC).", "search for the lowest product with the learned potential PET-MAD and D3(BJ) (132 atoms): 299 s on 16 vCPUs (Intel Xeon).", "rev-vdW-DF2 single point in our DFT code, with a search for lower electronic states, 2 runs (120 to 132 atoms): 41 to 65 s each on 16 vCPUs (AMD EPYC).", "RPBE single point in our DFT code, with a search for lower electronic states, 2 runs (120 to 132 atoms): 42 to 44 s each on 16 vCPUs (AMD EPYC).", "HSE06-D3(BJ) single point in our DFT code, with a search for lower electronic states (132 atoms): 24 s on one H100.", "ωB97M-V single point in our DFT code, with a search for lower electronic states (132 atoms): 40 s on one H100.", "rev-vdW-DF2 single point of a molecule in our DFT code, with a search for lower electronic states (12 atoms): 26 s on 8 vCPUs (Intel Xeon).", "RPBE single point of a molecule in our DFT code, with a search for lower electronic states (12 atoms): 37 s on 8 vCPUs (Intel Xeon).", "HSE06-D3(BJ) single point of a molecule in our DFT code, with a search for lower electronic states (12 atoms): 33 s on 8 vCPUs (Intel Xeon).", "HSE06-D3(BJ) single point in our DFT code, with a search for lower electronic states (120 atoms): 15 s on one H200.", "rev-vdW-DF2 single points on 3 structures in our DFT code, with a search for lower electronic states (132 atoms): 351 s on 16 vCPUs (AMD EPYC).", "RPBE single points on 3 structures in our DFT code, with a search for lower electronic states (132 atoms): 138 s on 16 vCPUs (AMD EPYC).", "HSE06-D3(BJ) single points on 3 structures in our DFT code, with a search for lower electronic states (132 atoms): 60 s on one H100.", "r²SCAN+rVV10 force constants by finite differences in our DFT code, 4 runs (120 to 132 atoms): 282 to 1,100 s each on 16 vCPUs (AMD EPYC).", "r²SCAN+rVV10 force constants by finite differences in our DFT code (12 atoms): 268 s on 8 vCPUs (Intel Xeon)."]}